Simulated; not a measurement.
{"formula": "FeClF", "space_group": "P4_2/mmc", "property": "altermagnetism and spin splitting", "method": {"name": "r²SCAN+U (U = 2.5 eV on Fe)", "program": "dft", "known_error": "Its classing of a given order agreed with a second analysis for all 137 antiferromagnets in our tests, so it is as sure as the calculated order and structure."}, "notes": ["In the calculated order, spins are opposed in half of the Fe–Fe pairs at 3.86 Å and in half at 4.38 Å. The real crystal's pattern can be another.", "The remaining notes are on the crystal's structure and ground state.", "In our tests on five chlorides and bromides, the gap in r²SCAN with a U was up to 1.5 eV too narrow. We have tested no fluoride, whose gap may be several eV too narrow.", "r²SCAN+U can choose the wrong magnetic order, or give one to a crystal that really has none."], "values": {"is_altermagnet": false, "largest_spin_moment_within_a_sphere_μB": 3.34, "best_other_order_less_best_altermagnet_meV_per_magnetic_atom": -19}, "structure": {"cell": {"a": 3.857, "c": 6.851}, "sites": [["Fe", "2c", 0, 0.5, 0], ["Cl", "2e", 0, 0, 0.25], ["F", "2b", 0.5, 0.5, 0]], "relaxed_in": "r²SCAN+U (U = 2.5 eV on Fe)", "starting_structure": "a guess, made by putting other elements into another crystal's structure, and relaxing or resizing it with learned potentials"}, "ground_state": {"method": "r²SCAN+U", "program": "dft", "energy_above_hull_meV_per_atom": 0, "magnetic_order": "antiferromagnetic"}, "notes_on_the_results": {"notes": ["It isn't an altermagnet, since a translation takes one spin's atoms to the other's, which makes the two spins' bands the same at every k-point. Of the orders that were searched, the best altermagnet lies 19 meV per Fe higher. That compares the best order of each sort on the structure and k-points of the search's rougher runs, and so leaves out what each gains by relaxing."]}}